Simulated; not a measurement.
{"formula": "AgAlSe2", "space_group": "I-42d", "property": "point defect", "of": {"defect": "Se vacancy"}, "method": {"name": "DD-RSH-CAM supercell at one k-point, with the atoms held where r²SCAN left them after a search in PBEsol, and corrected for its size", "program": "VASP 6.6.1, with our DFT code for the band gap and the permittivities, and pydefect 0.10.1 for the correction", "known_error": "Seven anion vacancies' levels were 0.2 eV from measured ones on average."}, "notes": ["Charges from +2 to −4 were calculated, in a supercell of 48 atoms whose images lie 11.0 Å apart. There, at one k-point, VASP relaxed 21 defect structures with PBEsol, and then, with r²SCAN, the best at each charge that the defect held. A relaxation stops, often at its first step in the second functional, once it is predicted to gain under 4 meV more in the first or 8 meV in the second, and that gain is counted. One that runs out of steps may have up to 50 meV left. The size correction (after Kumagai and Oba) uses a static permittivity of 8.2 to 8.6 by axis.", "Only the nearest neighbours are listed, so longer bonds may be left out.", "The remaining notes are on the crystal's structure and ground state.", "r²SCAN puts Cu's and Ag's filled d levels too high, so such a compound's gap is typically 0.6 to 1.1 eV too narrow, and can close."], "caution": "Some of these results are doubtful; see the notes after them.", "structure": {"cell": {"a": 6.001, "c": 10.935}, "sites": [["Ag", "4a", 0, 0, 0], ["Al", "4b", 0, 0, 0.5], ["Se", "8d", 0.2875, 0.25, 0.125]], "relaxed_in": "r²SCAN", "starting_structure": "a measured one from the Crystallography Open Database"}, "values": {"host_band_gap_eV": 2.92, "stable_charges": [2, 0, -1, -2], "transition_levels": [{"charges": "+2/0", "above_valence_band_eV": 1.34, "below_conduction_band_eV": 1.58}, {"charges": "0/-1", "above_valence_band_eV": 2.36, "below_conduction_band_eV": 0.55}, {"charges": "-1/-2", "above_valence_band_eV": 2.9, "below_conduction_band_eV": 0.01}]}, "ground_state": {"method": "r²SCAN", "program": "our DFT code", "energy_above_hull_meV_per_atom": 0, "magnetic_order": "none"}, "notes_on_the_results": {"notes": ["VASP then ran DD-RSH-CAM on five of the defect's structures and on the perfect cell, with the atoms held. Those are the states that were stable in r²SCAN or might become so, and the hybrid hasn't tested any other charge. The valence-band top is the perfect cell's highest level, moved by r²SCAN's step from its k-point to the true top, and the gap of 2.9 eV is DD-RSH-CAM's by our DFT code. DD-RSH-CAM's share of exact exchange falls from 100% at short range to 16% at long range, which is the inverse of the crystal's electronic permittivity, and is half way between at 0.4 Å.", "As the Fermi level rises through the gap, the defect's charge goes from +2 to 0, then −1, then −2. (+2/0) lies 1.34 eV above the valence-band top and 1.58 eV below the conduction-band bottom. It takes more than one electron at once (negative U), and there the charge +1 lies 0.87 eV higher. (0/−1) lies 2.36 eV above the valence-band top and 0.55 eV below the conduction-band bottom. (−1/−2) lies 2.90 eV above the valence-band top and 0.01 eV below the conduction-band bottom.", "Counting from the valence-band top, the study from r²SCAN's energies, in HSE06's gap of 2.3 eV, has (+2/0) at 0.77 eV; (0/−1) at 1.92 eV. That puts (+2/0) 1.53 eV and (0/−1) 0.38 eV below HSE06's conduction-band bottom.", "At a charge of +2, one Al atom nearby moves 1.0 Å away from the site, and then has 3 Se at 2.33 Å, while one other Al atom moves 1.0 Å away from the site. At a charge of 0, one Ag atom nearby moves 1.5 Å towards the site, and then has 1 Ag at 2.68 Å, 1 Se at 2.76 Å and 2 Al at 2.79 to 2.84 Å, while one other Ag atom moves 1.4 Å towards the site. At a charge of −1, with one unpaired electron and 73% of the atoms' spin on two Al, two Ag and two Se, one Ag atom nearby moves 1.7 Å towards the site, and then has 2 Al at 2.63 to 2.81 Å, 2 Ag at 2.69 to 3.21 Å and 1 Se at 2.82 Å, while one other Ag atom moves 1.6 Å towards the site. At a charge of −2, one Ag atom nearby moves 1.8 Å towards the site, and then has 2 Al at 2.55 to 2.78 Å, 2 Ag at 2.67 to 3.21 Å and 1 Se at 2.84 Å, while one other Ag atom moves 1.6 Å towards the site.", "So near the conduction-band bottom, and at so high a charge, (−1/−2) may not lie in the gap at all, given the error of the correction for the cell's size.", "The level (−1/−2) lies so near the conduction-band bottom that the charge −2 may not be stable."]}, "run_times": {"this_property": ["Our DFT code, r²SCAN DFPT permittivity and Born charges with their ground state (8 atoms, 75 k-points, 672-point k-mesh for the field's response in a reduced basis): 4.2 min on 16 vCPUs (AMD EPYC).", "Our DFT code, RPA@r²SCAN dielectric matrix at one q-point with its ground state (8 atoms, 4 k-points, 821 empty bands, 150 eV screening cutoff): 15 s on 16 vCPUs (Intel Xeon).", "Our DFT code, DD-RSH-CAM single point (8 atoms, 75 k-points): 44 s on 16 vCPUs (Intel Xeon).", "Our DFT code, DD-RSH-CAM's screened stand-in single point with band energies (8 atoms, 75 k-points, bands at 2 k-points): 65 s on 16 vCPUs (Intel Xeon).", "Our DFT code, r²SCAN single point (8 atoms, 75 k-points): 19 s on 4 vCPUs (Intel Xeon).", "Our DFT code, HSE06 single point with band energies (8 atoms, 75 k-points, bands at 2 k-points): 33 s on 16 vCPUs (Intel Xeon).", "Our DFT code, r²SCAN single point with band energies (8 atoms, 5×5×5 k-mesh, bands at 4 k-points): 10 s on 4 vCPUs (Intel Xeon).", "Our DFT code, r²SCAN DFPT Γ-point phonons, permittivity and Born charges with their ground state (8 atoms, 75 k-points, 672-point k-mesh for the field's response in a reduced basis): 12 min on 16 vCPUs (Intel Xeon).", "pydefect, finite-size charge corrections, 31 runs: 2 to 4 s each on 4 vCPUs (AMD EPYC), summing to 94 s.", "Its runs, timed or not, include those on the perfect crystal, and the semilocal search for the defect's structures."]}}